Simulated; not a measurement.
{"formula": "La2YSb3", "space_group": "Immm", "property": "electric field gradients and quadrupole couplings", "method": {"name": "r²SCAN+rVV10", "program": "dft", "known_error": "In our tests on 74 crystals, 83 quadrupole couplings of various elements lay typically 10% from the measured ones, and within 25% four times in five, though small ones can be far off."}, "notes": ["The gradients are for atoms at rest. Vzz is the tensor's principal value of largest size. A coupling is the size of eQVzz/h, for the isotope's tabulated quadrupole moment Q (Stone, IAEA, INDC(NDS)-0833, 2021). A site's number counts its element's sites in the structure's order.", "Spin–orbit coupling is left out, which can move the gradients at and beside Sb. In our tests it moved some heavy elements' by next to nothing, and Bi's in Bi₂Se₃ by over half."], "caution": "Some of these results are doubtful; see the notes after them.", "structure": {"cell": {"a": 4.535, "b": 6.434, "c": 13.597}, "sites": [["La", "4i", 0, 0, 0.3319], ["Y", "2a", 0, 0, 0], ["Sb", "2d", 0.5, 0, 0.5], ["Sb", "4j", 0.5, 0, 0.1595]], "relaxed_in": "r²SCAN+rVV10", "starting_structure": "a calculated one from the Alexandria database"}, "values": {"sites": {"La": {"Vzz_1e21_V_per_m2": -1.01, "asymmetry": 0.37, "isotope": "139La", "quadrupole_coupling_size_MHz": 5.02, "highest_NQR_line_MHz": 1.06}, "Y": {"Vzz_1e21_V_per_m2": 2.02, "asymmetry": 0.11}, "Sb1": {"Vzz_1e21_V_per_m2": 6.26, "asymmetry": 0.11, "Vzz_axis": "along b (towards a neighbouring Y)", "isotope": "121Sb", "quadrupole_coupling_size_MHz": 82.2, "highest_NQR_line_MHz": 24.6}, "Sb2": {"Vzz_1e21_V_per_m2": -2.3, "asymmetry": 0.14, "Vzz_axis": "along b (towards a neighbouring La)", "isotope": "121Sb", "quadrupole_coupling_size_MHz": 30.2, "highest_NQR_line_MHz": 9.02}}}, "ground_state": {"method": "r²SCAN+rVV10", "program": "dft", "energy_above_hull_meV_per_atom": 16, "magnetic_order": "none"}, "notes_on_the_results": {"notes": ["By Löwdin's projections, Sb1's p orbital along the axis of Vzz holds 1.33 electrons, and the two across it 1.30 each on average; Sb2's p orbital along the axis of Vzz holds 1.31 electrons, and the two across it 1.32 each on average. These counts move charge from anions to cations, so they compare only between sites with like neighbours, and to about 0.03 electron. In our tests an imbalance of under 0.2 electron followed the gradient poorly.", "At La and Y, a coarser mesh of k-points may change the gradient by up to a quarter, or by 0.04 × 10²¹ V/m² where it is small.", "The remaining notes are on the crystal's structure and ground state.", "Another structure of this formula, one from OQMD in space group P-3m1, lies 9 meV per atom below the crystal."]}, "run_times": {"this_property": ["r²SCAN+rVV10 single point with electric field gradients, 2 runs (6 atoms): 12 s (1,944 k-points) and 12 s (960 k-points) on 16 vCPUs.", "r²SCAN+rVV10 single point (6 atoms, 480 k-points): 28 s on 4 vCPUs (AMD EPYC).", "Together these used 8.3 vCPU-minutes."]}}